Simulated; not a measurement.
{"series": "Guests making the same hops into vacancies of amorphous TaC, in which only the guest changes", "guest": "Ag", "host": "amorphous TaC", "what": "One Ag atom on a site of Ta, hopping into a vacancy of that site's element beside it. A real glass needn't diffuse by vacancies, which can close up, above all when it's warm.", "method": "Plane-wave PAW DFT in our DFT code, in neutral cells at the host's own lattice, with a Gaussian smearing of 0.1 eV and no vibrational terms. r²SCAN relaxed the atoms to about 0.025 eV/Å, and ran climbing-image elastic bands to 0.06, at the one k-point (¼, ¼, ¼) and without the program's default test that a top has only one unstable direction. Its energies are single points with a search for lower electronic states, on a shifted 2×2×2 mesh, with a smooth cutoff centred on 510 eV, and are extrapolated to no smearing. PBEsol and RPBE have the same structures, scaled to the host's volume in that functional, with no relaxation or search of their own, so a very low barrier can come out negative. They start from r²SCAN's state, or for a foreign guest from V to Ni afresh, with a moment on it.", "search": "The learned potential PET-MAD-S 1.6 tried 24 random vacancies, each with up to three of its nearest like atoms. 20 stayed open at both ends of a hop with a barrier, and each took its easiest such hop. r²SCAN ran 12 of them for the host's own atom, and these are among those that it confirmed. So they aren't a fair sample of all its sites, and probably favour that atom over a guest. A guest starts from that atom's band. The potential also relaxed three bowed paths for it, and r²SCAN ran the lowest that went another way, if that was about as low. Other neighbours' hops, and the vacancy's way back round the guest, weren't tried.", "definitions": "The substitution energy is that of exchanging a host atom for the guest, with both elements as reservoirs. It and the binding count from any lower state to which the host relaxed once its atom was put back (host_settled_by_eV). A vacancy's formation energy is against its own element too. The binding is positive where the guest makes the vacancy cheaper to form. The barrier is the path's top over its start. The activation over the host's own atom is the guest's barrier, less that atom's on the same hop and less the binding. An element's reference is its crystal, relaxed in each functional: face-centred cubic Ag; body-centred cubic Ta. A rate is (kT/h) exp(−barrier/kT), with that prefactor assumed, for a guest that is already at the start. It ignores the hop back, and so is no rate of diffusion. Neighbours lie within 0.45 Å of the sum of the two covalent radii. Charges and volumes are Bader's, and are null where the program warned of unstable basins at or beside the guest, and for Be, whose charges proved erratic. Moments are Hirshfeld's, and in a host that is otherwise no magnet a small one on the cell alone may be an artefact. atoms_near lists those within 3.6 Å of the guest, by their x, y and z from it in Å. band is at the one k-point, and gives each image's distance of the guest from its start in Å, and its energy in eV. Of the other bands, an unfinished one was usually stopped as too high, so its top is no saddle, and one to no well ends under 0.05 eV below its top. band's_warnings are the program's own codes. estimated_change_at_a_relaxed_volume_eV comes from the pressures and the bulk modulus, and isn't included in any value.", "lab_check": "This sort of host hasn't been checked. In metallic glasses, changes between guests in the main method's mean activation over the host's own atom missed those in measured activation energies of diffusion by 105% of their size.", "known_errors": "Sites differ, and one guest's barriers in one host scatter by a median 60% of their mean. A missed path leaves a barrier too high. Twice as many bowed paths from another seed moved 48 barriers by a mean of 0.000 eV (0.0% of their mean size). Going from the one k-point to the mesh moved 1309 barriers of voids and vacancies by a mean of 0.05 eV (5% of their mean size), and a 3×3×3 mesh then moved 16 voids' barriers by a mean of 0.02 eV (1% of their mean size). VASP's r²SCAN, on the same structures, differed from 23 barriers by a mean of 0.005 eV (0.5% of their mean size). The test of a top's order left 13 voids' barriers unchanged, 12 of them in metallic glasses. Three more, in trial cells of nitrides, gave no comparison, as the repeat found a lower start. No larger cell was tried.", "the_host": {"cells": "3 periodic cells with no surface, chosen from four or five for a low energy and no strong Bragg peak, though so small a cell can be partly ordered or demixed. Learned potentials quenched them from the melt (NEP89, under 1 GPa, at about 800 K/ps; PET-MAD-S 1.6 at about 400 K/ps). The learned PET-MAD-S 1.6 annealed each briefly and kept whichever of 440 or more local disturbances, swaps of unlike atoms among them, lowered it, and r²SCAN relaxed it to about zero stress. Such a glass can still settle further, and a deposited film can be more porous, less pure or crystalline.", "atoms_in_a_cell": {"C": 56, "Ta": 56}, "in_r²SCAN_without_spin": {"density_g_cm3": 13.17, "one_cell's_rough_bulk_modulus_GPa": 240, "states_at_the_Fermi_level_per_eV_and_atom": 0.29, "mean_Bader_charges_e": {"C": -1.66, "Ta": 1.66}}}, "over_the_hops": {"on_Ta_sites": {"substitution_energy_eV": {"count": 4, "mean": {"r²SCAN": 3.37, "PBEsol": 3.44, "RPBE": 3.23}, "r²SCAN's_range": [2.86, 4.19], "r²SCAN's_standard_error": 0.29, "methods'_agreement_beyond_0.05_eV": {"on_each_member's_sign": {"agree": 4, "disagree": 0}, "on_each_pair's_order": {"agree": 6, "disagree": 0}}}, "activation_over_the_host's_own_atom_eV": {"count": 1, "mean": {"r²SCAN": -0.27, "PBEsol": -0.31, "RPBE": -0.38}, "methods'_agreement_beyond_0.05_eV": {"on_each_member's_sign": {"agree": 1, "disagree": 0}}}}}, "hops": [{"hop": 1, "cell": 1, "between_sites_of": "Ta", "no_barrier": "From both sites the guest relaxed to within 1 Å of one place, so it makes no hop between them.", "no_binding": "The guest's places with and without the vacancy are 1.1 Å apart, so the difference between two sites might count as binding.", "substitution_energy_eV": {"r²SCAN": 3.12, "PBEsol": 3.21, "RPBE": 3.0}, "barrier_of_the_host's_own_atom_eV": {"r²SCAN": 0.95, "PBEsol": 1.05, "RPBE": 0.99}, "in_r²SCAN": {"with_no_vacancy": {"distance_from_the_site_Å": 0.3, "neighbours": {"C": {"count": 4, "shortest_Å": 2.36, "mean_Å": 2.41}, "Ta": {"count": 9, "shortest_Å": 2.89, "mean_Å": 3.12}}, "charge_e": 0.13, "volume_Å³": 16.5, "moment_μB": 0.0}, "at_the_start": {"neighbours": {"C": {"count": 3, "shortest_Å": 2.19, "mean_Å": 2.28}, "Ta": {"count": 5, "shortest_Å": 3.06, "mean_Å": 3.11}}, "charge_e": 0.29, "volume_Å³": 18.3, "moment_μB": 0.0, "atoms_near": "C -0.71 -0.14 2.07; C -1.18 -1.60 -1.20; C 1.40 1.79 -0.52; C -2.06 1.38 -1.37; Ta -1.21 -0.11 -2.81; Ta 1.90 0.69 -2.32; Ta 0.50 -2.44 -1.83; Ta -0.42 2.72 -1.45; Ta 0.76 2.88 1.20; C 2.10 -1.25 2.26; C -3.00 0.41 -1.59; C 0.77 -0.95 -3.29; C 3.43 -0.21 -0.97"}}}, {"hop": 2, "cell": 2, "between_sites_of": "Ta", "doubts": ["Some of these results are doubtful; see the notes after them."], "substitution_energy_eV": {"r²SCAN": 3.31, "PBEsol": 3.39, "RPBE": 3.24}, "activation_over_the_host's_own_atom_eV": {"r²SCAN": -0.27, "PBEsol": -0.31, "RPBE": -0.38}, "barrier_of_the_host's_own_atom_eV": {"r²SCAN": 1.48, "PBEsol": 1.48, "RPBE": 1.42}, "vacancy's_formation_energy_with_no_guest_eV": {"r²SCAN": 2.58, "PBEsol": 2.63, "RPBE": 2.32}, "in_r²SCAN": {"with_no_vacancy": {"distance_from_the_site_Å": 0.3, "neighbours": {"C": {"count": 5, "shortest_Å": 2.2, "mean_Å": 2.44}, "Ta": {"count": 10, "shortest_Å": 2.86, "mean_Å": 3.12}}, "charge_e": 0.21, "volume_Å³": 15.1, "moment_μB": 0.0}, "at_the_start": {"neighbours": {"C": {"count": 5, "shortest_Å": 2.23, "mean_Å": 2.45}, "Ta": {"count": 9, "shortest_Å": 2.92, "mean_Å": 3.12}}, "charge_e": 0.28, "volume_Å³": 15.5, "moment_μB": 0.0}, "at_the_top": {"neighbours": {"C": {"count": 4, "shortest_Å": 2.14, "mean_Å": 2.25}, "Ta": {"count": 7, "shortest_Å": 2.87, "mean_Å": 3.04}}, "charge_e": 0.18, "volume_Å³": 17.0, "moment_μB": 0.0, "atoms_near": "C 1.79 -1.07 -0.51; C 0.12 1.32 1.80; C -1.23 -1.29 -1.39; C 0.85 2.21 0.22; Ta 0.50 -2.51 -1.28; Ta -2.57 0.21 -1.29; Ta -1.88 1.81 1.26; Ta -0.73 2.72 -1.32; Ta -0.22 -0.27 3.10; Ta 2.04 1.91 -1.54; Ta 2.47 -1.57 1.38; C 0.40 1.62 -2.81; C -3.32 0.41 0.83"}, "moving_most_across_the_top": "C, 2.4 Å from the guest", "at_the_end": {"neighbours": {"C": {"count": 3, "shortest_Å": 2.13, "mean_Å": 2.31}, "Ta": {"count": 7, "shortest_Å": 2.89, "mean_Å": 3.12}}, "charge_e": 0.18, "volume_Å³": 18.7, "moment_μB": 0.0}, "jump_Å": 3.56, "neighbours_left_behind": 11, "other_atoms_that_moved_over_1_Å": ["C 1.6", "C 1.5"], "band": [[0.0, 0.0], [0.8, 0.27], [1.8, 0.19], [2.5, 0.32], [3.0, 0.42], [3.3, 0.9], [3.4, -0.04], [3.5, -0.1], [3.6, -0.2]], "band's_warnings": ["neb_end_point"], "moved_with_spin": false, "rise_in_the_cell's_pressure_from_start_to_top_GPa": 1.27, "estimated_change_at_a_relaxed_volume_eV": {"barrier": 0.04}}, "notes_on_the_results": {"doubts": ["At the end, the guest lies over 1 Å from its place in the hop of the host's own atom."]}}, {"hop": 3, "cell": 2, "between_sites_of": "Ta", "no_binding": "The guest's places with and without the vacancy are 1.4 Å apart, so the difference between two sites might count as binding.", "doubts": ["At the start, the guest lies over 1 Å from its place in the hop of the host's own atom.", "Some of these results are doubtful; see the notes after them."], "substitution_energy_eV": {"r²SCAN": 4.19, "PBEsol": 4.08, "RPBE": 3.92}, "barrier_of_the_host's_own_atom_eV": {"r²SCAN": 1.49, "PBEsol": 1.47, "RPBE": 1.4}, "vacancy's_formation_energy_with_no_guest_eV": {"PBEsol": 3.8, "RPBE": 3.34}, "in_r²SCAN": {"with_no_vacancy": {"distance_from_the_site_Å": 0.2, "neighbours": {"C": {"count": 5, "shortest_Å": 2.27, "mean_Å": 2.42}, "Ta": {"count": 9, "shortest_Å": 2.81, "mean_Å": 3.15}}, "charge_e": 0.27, "volume_Å³": 15.7, "moment_μB": 0.0}, "at_the_start": {"neighbours": {"C": {"count": 3, "shortest_Å": 2.12, "mean_Å": 2.33}, "Ta": {"count": 6, "shortest_Å": 2.87}}, "charge_e": 0.4, "volume_Å³": 17.9, "moment_μB": 0.0, "atoms_near": "C 0.65 -1.59 1.24; C -1.46 1.51 -0.91; C 1.93 1.65 -0.45; C -1.71 -1.98 -0.71; Ta 0.15 2.80 -0.58; Ta -2.82 -0.19 -1.03; Ta 0.05 -3.05 0.07; C 0.57 -0.45 -3.06; Ta 1.96 0.97 -2.41; Ta -0.96 1.02 -2.97; C -2.16 -1.13 2.30; Ta -0.83 -1.98 -2.57; C 0.56 1.39 3.09; C -2.26 1.68 2.07; C 0.93 -2.85 -1.84"}, "at_the_top": {"neighbours": {"C": {"count": 3, "shortest_Å": 2.11, "mean_Å": 2.32}, "Ta": {"count": 6, "shortest_Å": 2.86, "mean_Å": 3.13}}, "charge_e": 0.4, "volume_Å³": 17.9, "moment_μB": 0.0, "atoms_near": "C 0.63 -1.58 1.26; C -1.47 1.51 -0.88; C 1.93 1.65 -0.41; C -1.72 -1.97 -0.70; Ta 0.14 2.81 -0.54; Ta -2.83 -0.19 -1.02; Ta 0.03 -3.05 0.08; C 0.57 -0.43 -3.00; Ta 1.96 0.99 -2.38; Ta -0.98 1.03 -2.96; Ta -0.84 -1.97 -2.55; C 0.93 -2.83 -1.81; C -2.22 1.66 2.12; C 0.64 1.44 3.13; C -2.24 -1.27 2.45"}, "moving_most_across_the_top": "C, 4.8 Å from the guest", "at_the_end": {"neighbours": {"C": {"count": 4, "shortest_Å": 2.06, "mean_Å": 2.27}, "Ta": {"count": 6, "shortest_Å": 2.98, "mean_Å": 3.21}}, "charge_e": 0.34, "volume_Å³": 18.2, "moment_μB": 0.0}, "jump_Å": 2.1, "neighbours_left_behind": 6, "other_atoms_that_moved_over_1_Å": [], "band": [[0.0, 0.0], [0.0, 0.06], [0.0, -0.17], [0.1, -0.44], [0.9, -0.38], [1.6, -0.66], [1.8, -0.76], [2.0, -1.12], [2.0, -0.95], [2.0, -1.18], [2.1, -0.84]], "band's_warnings": ["neb_end_point"], "other_bands'_tops_eV": ["0.10"], "moved_with_spin": false, "rise_in_the_cell's_pressure_from_start_to_top_GPa": 0.13, "estimated_change_at_a_relaxed_volume_eV": {"barrier": 0.0}}, "notes_on_the_results": {"doubts": ["The motion across the top is chiefly that of other atoms, so the barrier of the hopping atom's own step may differ.", "Between its ends the band dips 0.3 eV below both, so the barrier isn't that of leaving the lowest state on the way."]}}, {"hop": 4, "cell": 3, "between_sites_of": "Ta", "no_barrier": "From both sites the guest relaxed to within 1 Å of one place, so it makes no hop between them.", "substitution_energy_eV": {"r²SCAN": 2.86, "PBEsol": 3.08, "RPBE": 2.76}, "barrier_of_the_host's_own_atom_eV": {"r²SCAN": 1.77, "PBEsol": 1.96, "RPBE": 1.72}, "vacancy's_formation_energy_with_no_guest_eV": {"r²SCAN": 3.44, "PBEsol": 4.07, "RPBE": 3.24}, "in_r²SCAN": {"with_no_vacancy": {"distance_from_the_site_Å": 0.4, "neighbours": {"C": {"count": 2, "shortest_Å": 2.3, "mean_Å": 2.31}, "Ta": {"count": 11, "shortest_Å": 2.88, "mean_Å": 3.24}}, "charge_e": -0.02, "volume_Å³": 17.9, "moment_μB": 0.0}, "at_the_start": {"neighbours": {"C": {"count": 2, "shortest_Å": 2.17, "mean_Å": 2.22}, "Ta": {"count": 7, "shortest_Å": 2.9, "mean_Å": 3.15}}, "charge_e": 0.07, "volume_Å³": 19.9, "moment_μB": 0.0, "atoms_near": "C -1.91 0.57 0.87; C 0.62 -0.70 -2.07; Ta 1.40 -1.62 1.96; C 0.37 -2.87 0.41; Ta 1.73 -2.22 -1.06; Ta -1.42 -0.36 2.64; Ta -0.73 0.58 -2.97; Ta -2.51 1.75 -0.76; C 1.33 2.32 -1.91; C 2.19 2.17 1.18; Ta 2.32 0.55 -2.38; C -2.72 0.25 -2.18; Ta 1.42 1.34 2.91"}}}], "run_times": ["r²SCAN relaxations and elastic bands in our DFT code, for a hop into a vacancy, 8 runs (111 atoms): 16 to 63 s each on one H200.", "searches for lower electronic states, and single points in r²SCAN, PBEsol and RPBE, in our DFT code, 14 runs (111 to 112 atoms): 33 to 118 s each on one H200.", "a search for paths on the learned potential PET-MAD-S 1.6, 4 runs (111 atoms): 59 to 949 s each on 4 vCPUs (AMD EPYC).", "r²SCAN relaxations in our DFT code, of a guest on the host's site, 4 runs (112 atoms): 210 to 341 s each on 8 vCPUs (AMD EPYC).", "r²SCAN relaxation of an element's crystal in our DFT code, 2 runs (1 atoms): 8 to 11 s each on 8 vCPUs (AMD EPYC).", "PBEsol relaxation of an element's crystal in our DFT code, 2 runs (1 atoms): 6 to 8 s each on 8 vCPUs (AMD EPYC).", "RPBE relaxation of an element's crystal in our DFT code, 2 runs (1 atoms): 7 to 9 s each on 8 vCPUs (AMD EPYC).", "searches for lower electronic states, and single points in r²SCAN, PBEsol and RPBE, in our DFT code (112 atoms): 33 s on one H100."]}